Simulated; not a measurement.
{"formula": "Rb2AmP4O12", "space_group": "I-4", "property": "refractive index and optical absorption", "method": {"name": "r²SCAN by independent particles, moved to HSE06's gap, without excitons, local fields, phonons or spin–orbit coupling", "program": "dft", "known_error": "In our test on PbTe, whose gap spin–orbit coupling nearly closes, this method falsely made it a solar cell of 28% efficiency."}, "notes": ["Spin–orbit coupling, which is left out, splits a partly filled f shell, and may change the gap and this spectrum markedly.", "The onsets share the error of HSE06's gap. We have no test on such magnets, and in our tests on four magnetic dioxides of actinides HSE06 missed the measured gap by 0.3 eV on average.", "The remaining notes are on the crystal's structure and ground state.", "Nearly all the compounds of Am from which the hull is built are copies of like elements' compounds, so a missing competing phase is likelier than usual.", "A partly filled 5f shell has several states in r²SCAN, and a calculation can end in one that is up to 0.1 eV per atom above the lowest, with another gap and another ranking of the magnetic orders. In our tests against measurement, r²SCAN bound trivalent americium too weakly, by about 0.8 eV for each Am atom, and tetravalent by 0.4. So it can make americium divalent where it really isn't.", "The ground state's moments on americium are the spins alone, without the orbital moments that spin–orbit coupling brings. In trivalent americium, the usual kind, the orbital moment cancels the spin, so americium may really have no moment.", "r²SCAN puts the filled 5f levels of americium too high and the empty ones too low, so the real gap may be much wider than r²SCAN's, as it was by 1.5 to 2 eV in our tests of three dioxides.", "The ground state's two gaps alone don't show whether spin–orbit coupling has inverted the bands.", "With spin–orbit coupling a gap in r²SCAN is usually too narrow, unless the bands are inverted, so it needn't be nearer the real one than the gap without.", "r²SCAN can choose the wrong magnetic order, or give one to a crystal that really has none."], "caution": "Some of these results are doubtful; see the notes after them.", "structure": {"cell": {"a": 7.591, "c": 10.359}, "sites": [["Rb", "4e", 0, 0, 0.1729], ["Am", "2c", 0, 0.5, 0.25], ["P", "8g", 0.157, 0.2142, 0.5311], ["O", "8g", 0.0501, 0.8093, 0.5652], ["O", "8g", 0.1224, 0.6863, 0.0444], ["O", "8g", 0.1859, 0.7498, 0.3439]], "relaxed_in": "r²SCAN", "starting_structure": "a guess, made by putting other elements into another crystal's structure, with its cell estimated from like compounds, by learned potentials and a fit to DFT's volumes"}, "values": {"refractive_index_at_long_wavelengths": 1.61, "electronic_permittivity": 2.59, "refractive_index_at_589_nm": 1.64, "refractive_index_at_589_nm_by_polarisation": {"across c": 1.63, "along c": 1.65}, "birefringence_at_long_wavelengths": 0.011, "birefringence_at_589_nm": 0.015, "abbe_number": null, "onset_of_direct_absorption_at_1_per_μm_eV": 3.54, "onset_above_band_gap_eV": 1.49, "onset_of_direct_absorption_at_10_per_μm_eV": 3.71, "direct_absorption_at_589_nm_per_μm": 0.024, "efficiency_of_an_ideal_solar_cell_0.5_μm_thick_by_direct_absorption_percent": 3.7}, "ground_state": {"method": "r²SCAN", "program": "dft", "energy_above_hull_meV_per_atom": 42, "magnetic_order": "ferromagnetic", "kind_of_order_is_decided_in_this_method": false}, "notes_on_the_results": {"notes": ["Spin–orbit coupling takes much of r²SCAN's gap, so this spectrum, which lacks it, may be far from the real one.", "Every transition is moved up by 1.36 eV, which makes the least direct gap 2.05 eV, as in HSE06. That is also its band gap.", "The transition across r²SCAN's least direct gap, at Γ, is forbidden or nearly so: its Kane energy 2|p|²/m is under 0.01 eV. No transition at that point up to 3.0 eV higher has a mean Kane energy of 1 eV.", "Direct absorption that is under 1 per μm, but can still matter in a thick piece, begins at the least direct gap of 2.05 eV.", "The polarisations' onsets lie close together: their spread, from where one reaches 1 per μm to where all do, is 0.07 eV.", "Up to 9 eV, the mean ε₂, smoothed by 0.1 eV, has peaks of 0.88 at 3.8 eV and 0.51 at 4.5 eV.", "Light of 589 nm lies above the direct gap, so the index there is the real part of a complex one, which we haven't tested and which can change fast with the wavelength. The mean index rises by 0.0194 from 656 to 486 nm, for an Abbe number of 32.9, which doesn't count, since the crystal absorbs at or near those wavelengths.", "Sunlight (AM1.5G) offers 13.4 mA/cm² above the band gap of 2.05 eV, of which a film 500 nm thick on a mirror, with no reflection at its front, absorbs 2.4. With only the radiative loss of a perfect absorber with that gap, a film's efficiency would be 3.7%. That is as uncertain as the absorption near the edge.", "The shift exceeds the gap that it corrects, so the strength of the absorption near the edge is uncertain. Where that absorption is strong, the index is uncertain too, even at long wavelengths. In a magnet one shift for all transitions is crude, and those within an ion's own shell, which colour many such crystals, are missing. With Am, spin–orbit coupling could lower the edge by anything from almost nothing to about 1.2 eV, and no value from this spectrum is corrected for that. If p, d or f levels of Am form a band edge, spin–orbit coupling mixes them, which can brighten a weak or forbidden transition, though not one that parity forbids. r²SCAN misplaces the f levels of Am, so the transitions from or to them are unreliable.", "The remaining notes are on the crystal's structure and ground state.", "The magnetic order is undecided, since the lowest states are too close to rank with confidence. The spins lie 7.5 Å or more apart and hardly couple, so they would be paramagnetic at all but the lowest temperatures.", "The gap depends on the order: in r²SCAN and on the same k-points, another state, with opposed spins and no net moment, has a gap that is 0.06 eV wider."]}, "run_times": {"this_property": ["HSE06 single point with band energies (19 atoms, 3×3×3 k-mesh, bands at 4 k-points, spin-polarised): 89 s on 16 vCPUs (AMD EPYC).", "PBEsol+U single point (19 atoms, 2×2×2 k-mesh, spin-polarised): 10 s on 4 vCPUs (Intel Xeon).", "HSE06 single point (19 atoms, 3×3×3 k-mesh, spin-polarised): 2.4 min on 16 vCPUs (Intel Xeon).", "r²SCAN single point with independent-particle optics, 2 runs (19 atoms, 128 k-points, spin-polarised): 26 s (1 k-point for the optics, 38 empty bands) and 2.4 min (74 empty bands, k·p interpolation between the k-points) on 16 vCPUs (AMD EPYC).", "Together these used 1.8 vCPU-hours."]}}